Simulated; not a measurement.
{"formula": "YbBi2S4", "space_group": "Pnma", "property": "relaxed structure and formation energy", "method": {"name": "r²SCAN", "program": "dft", "known_error": "On compounds other than oxides and halides in our tests, it missed measured formation enthalpies by 0.06 eV per atom and volumes by 1.6% on average. Its competing phases and elements may have used any of our builds. Put on one zero, their energies agreed within 0.13 meV per atom in nine of ten, but about one magnetic run in fifty ended in another state."}, "notes": ["A learned potential took the relaxation's first steps, and DFT finished it. No distortion of lower symmetry was looked for, except any that an order of spins or orbitals brings, so the crystal may be unstable against one.", "The hull is built from a list of measured and predicted phases of these elements, in the same method. Most of those were relaxed by a learned potential and then loosely by DFT, which in a few left the potential's cell as it was.", "Without spin–orbit coupling, which lowers free atoms of Tl, Pb, Bi and Po, the cohesive energy is too high.", "A label such as Bi1 counts that element's sites, in the structure's order.", "The formation energy is relative to fcc Yb, rhombohedral Bi and orthorhombic S₈.", "Our list of phases has no other structure of this formula, so none was compared.", "r²SCAN binds trivalent Yb too weakly, by about 0.6 eV for each Yb atom beyond its usual error, and divalent YbCl₂ by 0.4, in our tests against measurement.", "With spin–orbit coupling a gap in r²SCAN is usually too narrow, so it needn't be nearer the real one than the gap without."], "caution": "Some of these results are doubtful; see the notes after them.", "structure": {"cell": {"a": 11.772, "b": 3.96, "c": 14.359}, "sites": [["Yb", "4c", 0.2355, 0.25, 0.1477], ["Bi", "4c", 0.3866, 0.25, 0.4057], ["Bi", "4c", 0.437, 0.25, 0.8914], ["S", "4c", 0.1826, 0.25, 0.5166], ["S", "4c", 0.2504, 0.25, 0.7919], ["S", "4c", 0.4411, 0.25, 0.5922], ["S", "4c", 0.4694, 0.25, 0.2068]], "relaxed_in": "r²SCAN", "before_relaxation": {"source": "a calculated one from the Materials Project", "space_group": "Pnma", "cell": {"a": 11.685, "b": 4.013, "c": 14.556}, "sites": [["Yb", "4c", 0.2435, 0.25, 0.151], ["Bi", "4c", 0.3956, 0.25, 0.398], ["Bi", "4c", 0.4329, 0.25, 0.893], ["S", "4c", 0.172, 0.25, 0.5176], ["S", "4c", 0.2385, 0.25, 0.7958], ["S", "4c", 0.4362, 0.25, 0.5912], ["S", "4c", 0.4803, 0.25, 0.2112]]}}, "values": {"formation_energy_eV_per_atom": -0.963, "energy_above_hull_meV_per_atom": 58, "cohesive_energy_eV_per_atom": 3.59, "band_gap_eV": 0.16, "gap_is_direct": true, "least_direct_gap_eV": 0.16, "density_g_per_cm3": 7.14, "volume_Å3_per_atom": 23.9, "magnetic_order": "none", "formation_energy_with_spin_orbit_eV_per_atom": -0.885, "band_gap_with_spin_orbit_eV": 0.0, "states_at_fermi_level_with_spin_orbit_per_eV_per_atom": null, "dimensions_of_bonding": 3, "is_polar": false, "nearest_neighbours_Å": {"Bi–S": 2.62, "Yb–S": 2.87}, "neighbours": {"Yb": "8 S (7 at 2.87 to 2.98 and 1 at 3.77 Å)", "Bi1": "7 S at 2.75 to 3.03 Å", "Bi2": "6 S (3 at 2.62 to 2.67 and 3 at 3.02 to 3.18 Å)", "S1": "4 Bi (1 at 2.88, 2 at 3.02 and 1 at 3.18 Å) and 2 Yb at 2.90 Å", "S2": "3 Bi (1 at 2.62 and 2 at 3.03 Å) and 2 Yb at 2.87 Å", "S3": "3 Bi (1 at 2.75 and 2 at 2.83 Å) and 2 Yb at 2.98 Å", "S4": "3 Bi (2 at 2.67 and 1 at 3.02 Å) and 2 Yb at 2.88 and 3.77 Å"}, "shortest_distances_of_other_pairs_Å": {"Yb–Yb": 3.96, "Bi–Bi": 3.96}, "lowest_mixture_of_other_formulas": [{"formula": "Yb2BiS4", "space_group": "Pnma", "share_of_atoms": 0.5, "formation_energy_eV_per_atom": -1.635, "structure_is_by_analogy": true}, {"formula": "Bi2S3", "space_group": "Pnma", "share_of_atoms": 0.476, "formation_energy_eV_per_atom": -0.427, "structure_is_from": "the Materials Project"}, {"formula": "Bi", "share_of_atoms": 0.024}], "energy_above_that_mixture_meV_per_atom": 58}, "notes_on_the_results": {"notes": ["The values with spin–orbit coupling rest on a further run, with no atom moved. All the others leave it out. In our tests on four compounds of Pb, formation energies lay 0.12 eV per atom below measured enthalpies on average without the coupling, and 0.03 below with it. The states vary steeply with energy near the Fermi level, so their average can be far from the density at that level itself.", "With a gap as narrow as this crystal's, r²SCAN can put the wrong valley lowest, as it does in Ge.", "Through its 8 S, Yb shares faces with 2 Yb and 2 Bi, edges with 7 Bi, and corners with 2 Yb and 6 Bi. Through its 7 S, Bi1 shares faces with 2 Yb, edges with 2 Yb and 6 Bi, and corners with 4 Yb and 3 Bi. Through its 6 S, Bi2 shares edges with 5 Yb and 6 Bi, and corners with 2 Yb and 3 Bi (Bi–S–Bi 129 to 171°).", "No lower state came from starting with parallel or opposed spins.", "The band gap is direct, at a point near k = (0.39, 0, 0). r²SCAN puts ytterbium's filled 4f states too high, so the real gap may be much wider than r²SCAN's. Here k is in the reciprocal axes of the conventional cell.", "With spin–orbit coupling any gap is at most 0.02 eV."]}, "run_times": {"relaxation_and_ground_state": ["The learned potential PET-MAD, first guess at the structure, which DFT may not use (28 atoms): 14 s on 4 vCPUs (AMD EPYC).", "r²SCAN single point, 4 runs (28 atoms): from 15 s (24 k-points, light settings) to 36 s (12 k-points, spin-polarised) on 4 vCPUs (AMD EPYC), summing to 87 s.", "r²SCAN single point, 9 runs: from 10 s (28 atoms, 20 k-points, spin-polarised, light settings) to 27 s (56 atoms, 12 k-points, spin-polarised, light settings) on 16 vCPUs (AMD EPYC), summing to 2.5 min.", "r²SCAN relaxation (28 atoms, 32 k-points, 8 steps): 36 s on 16 vCPUs (AMD EPYC).", "r²SCAN single point with band energies, 3 runs (28 atoms, 40 k-points): from 18 s (bands at 17 k-points) to 38 s (bands at 75 k-points) on 16 vCPUs (AMD EPYC), summing to 82 s.", "r²SCAN+SOC single point with band energies (28 atoms, 20 k-points, bands at 13 k-points): 38 s on 16 vCPUs (AMD EPYC).", "r²SCAN+SOC single point with density of states (28 atoms, 32 k-points, 256-point k-mesh for the density of states): 20 min on 16 vCPUs (AMD EPYC).", "Together these used 6.9 vCPU-hours."]}}